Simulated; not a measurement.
{"material": "amorphous SiO₂/largely crystalline HfO₂ with an oxide layer of 75% Nd and 25% Dy", "family": "dipole layers between amorphous silica and largely crystalline hafnia", "design": {"dopant": "Dy", "codopant": "Nd", "share": 75}, "added_cations_1e14_per_cm2": {"Dy": 1.81, "Nd": 5.44}, "method": "Learned potentials made this structure. NEP89 quenched the two films, and PET-MAD relaxed them, and then, with every mass set to 25 u, melted the middle of the stack at 5000 K, held it at 3200 K for 4.5 ps, cooled it to 1400 K in 9 ps and then to 100 K, and relaxed it. r²SCAN in our DFT code at 500 eV (PAW, Γ point, dipole correction) then relaxed it for up to 12 steps, towards 0.12 eV/Å. Atoms tagged 0 stayed where the potentials put them, and those tagged 2 moved as one body. The undoped stacks' and crystalline oxides' values were calculated beforehand in our DFT code, with the same PAW files. A threshold shift is the vacuum step of a blank, which is the same stack with a layer of HfO₂, less this stack's. The learned potential is poor for open 4f shells, so it melted Y in place of Dy, and only the DFT relaxation tells the two apart. There Dy is trivalent, with its 4f electrons held in the core, so their levels are left out of the gap. The learned potential is poor for open 4f shells, so it melted La in place of Nd, and only the DFT relaxation tells the two apart. There Nd is trivalent, with its 4f electrons held in the core, so their levels are left out of the gap.", "check_against_measurements": "This method missed its check: for six elements, differences between mean shifts were 0.32 V off, where 0.25 was allowed and predicting no change gives 0.44. That supports a large change's direction, and not its size. The other quantities are unchecked. Measured with Dy alone, in other stacks: about −0.25 V from a 1 nm cap, of which an unknown share reached the interface (Van Elshocht et al., Journal of Vacuum Science and Technology B 27, 209, 2009). No measured shift was compared for Nd.", "limits": "There is no silicon channel, gate metal or fixed charge, and the layer was put at the interface by hand. The potentials have no explicit long-range electrostatics. PET-MAD's energies favour large dipoles more than r²SCAN's do, so it probably exaggerates differences between layers. The slab's free faces can set its gap. The melt's height is fixed by an assumed volume for each oxide, which the added thickness mostly repeats.", "note": "This is one small glass. Its step scatters from glass to glass by 0.6 to 1.2 V, depending on the layer, so only the mean of many is a prediction. A state's shares are as our DFT code divides it among the atoms, and another division would give other shares.", "caution": "Some of these results are doubtful; see the notes after them.", "zero_of_the_shifts": "The blank only adds HfO₂ to HfO₂, which should shift nothing, yet its vacuum step lies 0.26 ± 0.05 V from that of the stack with no layer, for an unknown cause. So the zero of these shifts is unsure by about that much, and those from the blank were mostly more negative than the measured ones.", "threshold_shift_of_all_cells_V": {"mean": -0.584, "standard_error": 0.072, "cells": 128, "mean_from_the_stack_with_no_layer": -0.319}, "r2SCAN": {"vacuum_step_hafnia_less_silica_eV": -1.527, "slab_gap_eV": 3.693, "highest_filled_state_shares": {"O": 0.93, "Si": 0.0, "Hf": 0.03, "Dy": 0.0, "Nd": 0.03}, "lowest_empty_state_shares": {"O": 0.39, "Si": 0.0, "Hf": 0.61, "Dy": 0.0, "Nd": 0.0}, "threshold_shift_V": 0.297, "largest_force_left_eV_per_angstrom": 1.861, "dopants": {"Dy": {"effective_coordination_number": 6.57, "oxygen_bond_angstrom": 2.321, "share_of_its_oxygens_on_Si": 0.25, "share_of_its_oxygens_on_Hf": 0.75}, "Nd": {"effective_coordination_number": 5.37, "oxygen_bond_angstrom": 2.403, "share_of_its_oxygens_on_Si": 0.34, "share_of_its_oxygens_on_Hf": 0.66}}, "Si_O_Si_bridges": 43, "oxygens_on_one_Si": 10, "O_O_bonds": 0}, "structure_from_the_learned_potentials": {"cell_angstrom": [10.5, 10.5, 29.0], "elements": "O Si O O Si Si O O O O O Si O Si O Si O O Si O O O O Si Si O Si O Si O Si O O O Si Si O O Si O O O Si O Si O Si Si Si O O O Si Si O O O Si O O O O O O O Si O O O O O O O O O Hf Hf O O O O O O O O Hf O O O O O O O Hf O O O O O O Hf Hf O O O O Hf O Hf Hf O O O Hf Hf O O O O Hf O O O Hf O Hf O O O Hf Hf Hf O Hf O Hf O Hf Hf Hf Hf O O Hf Dy O O O O O O Nd O O O Nd O Dy Nd O Nd Nd Nd O", "tags": "10000011001001100010110110111100101010111001000100110000111000100000101021221112222212211222121221111221111112211112122111212222222222111122111111111111111111111111", "positions_angstrom": [[8.674, 9.413, 9.532], [5.124, 1.172, 6.107], [5.323, 3.706, 8.445], [8.865, 1.651, 5.809], [7.66, 2.62, 6.328], [10.136, 1.412, 6.78], [8.548, 5.042, 12.206], [5.926, 1.414, 14.792], [8.237, 4.099, 6.076], [4.528, 6.225, 8.451], [10.275, 8.948, 11.722], [8.641, 9.618, 7.936], [7.549, 8.554, 5.085], [4.542, 0.863, 14.092], [3.3, 1.684, 14.758], [0.167, 6.698, 8.471], [8.772, 8.165, 7.234], [3.753, 8.69, 8.912], [2.929, 10.019, 9.274], [9.89, 0.076, 7.658], [9.061, 2.744, 10.676], [4.716, 1.269, 12.505], [0.75, 8.021, 7.674], [9.236, 8.382, 10.636], [1.412, 8.999, 11.59], [2.434, 0.303, 7.97], [6.345, 8.284, 11.136], [7.938, 7.93, 11.491], [1.89, 3.633, 10.51], [3.165, 4.154, 9.689], [5.025, 7.752, 8.495], [9.002, 6.321, 5.266], [6.042, 1.775, 10.18], [10.246, 2.674, 7.808], [8.797, 3.435, 12.259], [6.013, 2.256, 8.641], [3.818, 0.451, 10.233], [3.163, 4.462, 7.047], [10.28, 2.898, 9.546], [2.068, 3.923, 12.06], [6.071, 9.878, 11.271], [3.552, 1.296, 5.726], [1.809, 5.321, 6.745], [2.048, 9.986, 12.691], [9.44, 5.14, 6.294], [1.423, 5.681, 8.298], [2.34, 0.419, 6.36], [6.902, 2.714, 14.653], [8.935, 7.883, 5.626], [7.305, 10.165, 7.212], [1.633, 9.506, 10.081], [7.586, 2.735, 13.141], [4.047, 4.688, 8.439], [1.264, 8.144, 6.125], [5.156, 1.198, 7.744], [0.493, 4.634, 6.024], [6.207, 7.911, 9.558], [5.177, 0.704, 11.071], [1.198, 2.159, 10.085], [9.471, 5.82, 7.772], [0.996, 1.225, 5.955], [10.416, 8.448, 5.222], [10.166, 3.313, 13.131], [2.024, 6.709, 5.879], [6.22, 2.295, 5.616], [6.49, 9.203, 6.164], [7.465, 2.416, 7.932], [5.609, 8.139, 7.019], [10.112, 7.147, 9.941], [2.268, 9.375, 5.838], [0.421, 4.365, 10.046], [5.518, 10.246, 5.429], [4.491, 4.975, 23.865], [6.076, 0.048, 18.079], [6.975, 10.224, 22.098], [8.45, 3.224, 23.484], [9.401, 6.958, 19.785], [3.457, 4.438, 18.667], [7.981, 6.31, 18.608], [1.725, 3.221, 22.099], [4.493, 8.473, 23.862], [6.972, 3.225, 22.102], [9.698, 3.233, 21.897], [4.493, 1.474, 23.862], [1.003, 6.897, 14.329], [5.86, 4.975, 22.392], [4.45, 10.226, 21.905], [6.871, 6.797, 15.746], [8.48, 1.395, 19.673], [1.725, 6.721, 22.101], [2.051, 1.469, 23.912], [9.745, 1.476, 23.851], [5.847, 1.535, 20.31], [0.612, 4.972, 22.384], [2.059, 7.603, 12.078], [7.305, 8.476, 23.913], [2.05, 4.969, 23.914], [0.439, 1.382, 20.306], [2.201, 7.323, 16.816], [9.849, 0.278, 14.163], [2.713, 8.441, 14.107], [0.615, 8.47, 22.382], [4.447, 6.726, 21.906], [2.673, 6.747, 19.535], [0.153, 4.983, 20.224], [1.667, 9.578, 15.453], [7.402, 1.629, 17.965], [5.969, 3.164, 17.997], [9.807, 10.285, 19.546], [0.615, 1.47, 22.381], [7.306, 1.473, 23.912], [9.467, 8.277, 16.203], [8.506, 8.732, 19.463], [1.809, 8.308, 18.514], [4.752, 3.157, 19.598], [2.051, 8.472, 23.912], [3.432, 9.43, 18.508], [6.974, 6.724, 22.102], [1.728, 10.222, 22.096], [1.569, 5.038, 18.641], [5.616, 4.967, 20.295], [0.789, 3.183, 18.44], [9.744, 4.977, 23.858], [9.836, 3.002, 19.814], [9.745, 8.473, 23.853], [8.451, 6.722, 23.486], [4.445, 3.23, 21.907], [9.698, 6.725, 21.897], [7.303, 4.974, 23.915], [3.196, 3.22, 23.491], [8.451, 10.223, 23.482], [5.862, 1.474, 22.391], [9.701, 10.225, 21.897], [3.198, 10.22, 23.488], [0.47, 8.51, 20.219], [0.18, 6.67, 16.101], [3.624, 1.526, 19.075], [4.665, 6.632, 19.699], [3.197, 6.72, 23.491], [5.863, 8.475, 22.39], [4.812, 10.372, 19.658], [5.52, 8.435, 20.173], [0.243, 6.727, 18.286], [10.225, 10.162, 15.923], [7.261, 4.941, 17.036], [0.726, 10.025, 18.052], [6.174, 4.169, 14.922], [3.97, 6.939, 14.471], [8.678, 3.453, 18.196], [7.917, 2.559, 15.946], [5.257, 6.577, 17.817], [3.828, 5.681, 16.174], [9.255, 5.272, 15.878], [8.788, 0.232, 17.375], [0.767, 1.59, 15.983], [2.702, 0.875, 16.996], [4.288, 9.787, 14.36], [10.135, 3.341, 16.465], [6.746, 6.204, 13.633], [1.364, 4.879, 16.604], [0.515, 5.689, 12.421], [1.148, 1.514, 13.512], [7.177, 8.368, 17.417], [5.52, 7.392, 12.136]]}, "structure_after_r2SCAN": {"cell_angstrom": [10.5, 10.5, 29.0], "elements": "O Si O O Si Si O O O O O Si O Si O Si O O Si O O O O Si Si O Si O Si O Si O O O Si Si O O Si O O O Si O Si O Si Si Si O O O Si Si O O O Si O O O O O O O Si O O O O O O O O O Hf Hf O O O O O O O O Hf O O O O O O O Hf O O O O O O Hf Hf O O O O Hf O Hf Hf O O O Hf Hf O O O O Hf O O O Hf O Hf O O O Hf Hf Hf O Hf O Hf O Hf Hf Hf Hf O O Hf Dy O O O O O O Nd O O O Nd O Dy Nd O Nd Nd Nd O", "tags": "10000011001001100010110110111100101010111001000100110000111000100000101021221112222212211222121221111221111112211112122111212222222222111122111111111111111111111111", "positions_angstrom": [[8.708, 9.414, 9.539], [5.124, 1.172, 6.107], [5.323, 3.706, 8.445], [8.865, 1.651, 5.809], [7.66, 2.62, 6.328], [10.136, 1.412, 6.78], [8.602, 4.877, 12.089], [6.0, 1.393, 14.682], [8.237, 4.099, 6.076], [4.528, 6.225, 8.451], [10.339, 8.777, 11.696], [8.641, 9.618, 7.936], [7.549, 8.554, 5.085], [4.627, 0.758, 14.074], [3.355, 1.546, 14.699], [0.167, 6.698, 8.471], [8.772, 8.165, 7.234], [3.753, 8.69, 8.912], [2.925, 10.015, 9.274], [9.89, 0.076, 7.658], [9.145, 2.594, 10.591], [4.674, 1.187, 12.484], [0.75, 8.021, 7.674], [9.232, 8.34, 10.631], [1.473, 8.665, 11.438], [2.434, 0.303, 7.97], [6.367, 8.364, 11.023], [7.912, 7.911, 11.48], [1.945, 3.569, 10.48], [3.203, 4.153, 9.708], [5.025, 7.752, 8.495], [9.002, 6.321, 5.266], [6.024, 1.838, 10.191], [10.246, 2.674, 7.808], [8.873, 3.273, 12.146], [6.013, 2.256, 8.641], [3.835, 0.468, 10.197], [3.163, 4.462, 7.047], [10.352, 2.82, 9.504], [2.075, 3.78, 12.043], [6.17, 9.956, 11.18], [3.552, 1.296, 5.726], [1.809, 5.321, 6.745], [2.301, 9.474, 12.586], [9.44, 5.14, 6.294], [1.423, 5.681, 8.298], [2.34, 0.419, 6.36], [6.93, 2.687, 14.355], [8.935, 7.883, 5.626], [7.305, 10.165, 7.212], [1.626, 9.539, 10.082], [7.568, 2.575, 12.848], [4.047, 4.688, 8.439], [1.264, 8.144, 6.125], [5.156, 1.198, 7.744], [0.493, 4.634, 6.024], [6.289, 7.992, 9.447], [5.19, 0.718, 11.035], [1.288, 2.095, 10.03], [9.471, 5.82, 7.772], [0.996, 1.225, 5.955], [10.416, 8.448, 5.222], [10.189, 3.071, 13.086], [2.024, 6.709, 5.879], [6.22, 2.295, 5.616], [6.49, 9.203, 6.164], [7.465, 2.416, 7.932], [5.609, 8.139, 7.019], [9.977, 7.071, 9.89], [2.268, 9.375, 5.838], [0.472, 4.284, 10.017], [5.518, 10.246, 5.429], [4.839, 4.97, 23.283], [6.316, 0.007, 17.557], [7.324, 10.218, 21.516], [8.799, 3.219, 22.902], [9.768, 6.975, 19.222], [3.676, 4.302, 18.087], [8.326, 6.345, 18.07], [2.074, 3.216, 21.517], [4.842, 8.468, 23.28], [7.321, 3.22, 21.52], [10.046, 3.227, 21.315], [4.842, 1.468, 23.28], [1.271, 6.959, 13.908], [6.209, 4.97, 21.81], [4.799, 10.221, 21.323], [7.198, 6.871, 15.266], [8.805, 1.396, 19.091], [2.074, 6.715, 21.519], [2.399, 1.464, 23.33], [10.094, 1.471, 23.269], [6.218, 1.542, 19.697], [0.96, 4.966, 21.802], [1.89, 7.154, 11.334], [7.653, 8.47, 23.331], [2.398, 4.963, 23.332], [0.781, 1.386, 19.74], [2.683, 7.296, 16.148], [10.076, 0.102, 13.687], [3.077, 8.193, 14.17], [0.964, 8.465, 21.8], [4.795, 6.721, 21.324], [3.006, 6.738, 18.815], [0.484, 4.978, 19.62], [1.784, 9.419, 15.41], [7.588, 1.64, 17.464], [6.18, 3.172, 17.449], [10.044, 10.263, 19.14], [0.964, 1.465, 21.799], [7.654, 1.468, 23.33], [9.647, 8.233, 15.844], [8.771, 8.712, 18.98], [2.094, 8.379, 17.762], [5.046, 3.173, 19.084], [2.399, 8.467, 23.33], [3.596, 9.578, 18.027], [7.323, 6.718, 21.52], [2.076, 10.216, 21.514], [1.852, 5.053, 18.048], [5.912, 4.969, 19.735], [1.08, 3.112, 17.798], [10.092, 4.971, 23.276], [10.152, 2.993, 19.206], [10.094, 8.467, 23.271], [8.8, 6.717, 22.904], [4.794, 3.224, 21.325], [10.047, 6.72, 21.315], [7.652, 4.968, 23.333], [3.544, 3.215, 22.909], [8.8, 10.217, 22.9], [6.211, 1.468, 21.809], [10.05, 10.219, 21.315], [3.546, 10.215, 22.906], [0.769, 8.494, 19.66], [0.342, 6.652, 15.589], [3.855, 1.559, 18.778], [4.96, 6.631, 19.096], [3.546, 6.715, 22.909], [6.212, 8.469, 21.808], [5.074, 10.381, 19.107], [5.804, 8.426, 19.547], [0.608, 6.758, 17.684], [10.331, 10.127, 15.498], [7.448, 5.01, 16.583], [0.798, 10.061, 17.592], [6.191, 4.144, 14.557], [4.309, 6.637, 14.1], [8.94, 3.5, 17.671], [8.07, 2.634, 15.525], [5.568, 6.304, 17.258], [4.054, 5.305, 15.759], [9.47, 5.327, 15.265], [8.819, 0.184, 16.724], [0.804, 1.505, 15.473], [2.532, 1.099, 16.934], [4.493, 9.672, 14.342], [10.282, 3.354, 15.792], [6.596, 6.189, 13.26], [1.585, 4.889, 16.024], [0.472, 5.593, 12.21], [1.356, 1.282, 13.138], [7.517, 8.427, 16.933], [5.394, 7.481, 11.868]]}, "notes_on_the_results": {"known_limit": "Where our DFT code holds a lanthanide's 4f shell in the core, it uses pslibrary's PAW files with an added f projector. That projector was set by agreement with VASP, so a repeat in VASP isn't wholly independent. "}, "run_times": ["melt and quench of 2 cells with the learned potential PET-MAD, 64 runs (164 atoms): 2,217 to 6,336 s each on 4 vCPUs (AMD EPYC, Intel Xeon).", "r²SCAN relaxation in our DFT code, 128 runs (164 atoms): 153 to 1,060 s each on 16 vCPUs (AMD EPYC, Intel Xeon).", "HSE06 single point in our DFT code, 4 runs (164 atoms): 430 to 1,171 s each on 16 vCPUs (AMD EPYC, Intel Xeon)."]}